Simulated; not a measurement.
{"formula": "Cd3BeS4", "space_group": "P-43m", "property": "point defect", "of": {"defect": "interstitial S"}, "method": {"name": "HSE06 supercell at one k-point, with the atoms held where r²SCAN left them after a search in PBEsol, and corrected for its size", "program": "VASP 6.6.1, with our DFT code for the band gap and the permittivities, and pydefect 0.10.1 for the correction"}, "notes": ["VASP then ran HSE06 on six of the defect's structures and on the perfect cell, with the atoms held. Those are the states that were stable in r²SCAN or might become so, and the hybrid hasn't tested any other charge. The valence-band top is the perfect cell's highest level, moved by r²SCAN's step from its k-point to the true top, and the gap of 2.8 eV is HSE06's by our DFT code.", "Each charge's spin was chosen at a k-point that splits degenerate levels, and in PBEsol unless another came close there, so a higher one may be the true one. Only its likeliest places were calculated, so a lower one may have been missed. Only the nearest neighbours are listed, so longer bonds may be left out.", "The remaining notes are on the crystal's structure and ground state.", "The gap in r²SCAN is typically 20 to 30% too narrow, by our tests."], "caution": "Some of these results are doubtful; see the notes after them.", "values": {"host_band_gap_eV": 2.76, "stable_charges": [2, 1, 0, -2], "transition_levels": [{"charges": "+2/+1", "above_valence_band_eV": 0.47, "below_conduction_band_eV": 2.29}, {"charges": "+1/0", "above_valence_band_eV": 0.61, "below_conduction_band_eV": 2.15}, {"charges": "0/-2", "above_valence_band_eV": 2.17, "below_conduction_band_eV": 0.59}]}, "structure": {"cell": {"a": 5.616}, "sites": [["Cd", "3c", 0, 0.5, 0.5], ["Be", "1a", 0, 0, 0], ["S", "4e", 0.2216, 0.2216, 0.2216]], "relaxed_in": "r²SCAN", "starting_structure": "a calculated one from the Alexandria database"}, "ground_state": {"method": "r²SCAN", "program": "our DFT code", "energy_above_hull_meV_per_atom": 51, "magnetic_order": "none"}, "notes_on_the_results": {"notes": ["Charges from +2 to −2 were calculated, in a supercell of 48 atoms whose images lie 9.7 Å apart. There, at one mean-value k-point, away from Γ, VASP relaxed 16 defect structures with PBEsol, and then, with r²SCAN, the best at each charge that the defect held. A relaxation stops, often at its first step in the second functional, once it is predicted to gain under 4 meV more in the first or 8 meV in the second, and that gain is counted. One that runs out of steps may have up to 50 meV left. The size correction (after Kumagai and Oba) uses a static permittivity of 9.0.", "As the Fermi level rises through the gap, the defect's charge goes from +2 to +1, then 0, then −2. (+2/+1) lies 0.47 eV above the valence-band top and 2.29 eV below the conduction-band bottom. (+1/0) lies 0.61 eV above the valence-band top and 2.15 eV below the conduction-band bottom. (0/−2) lies 2.17 eV above the valence-band top and 0.59 eV below the conduction-band bottom. It takes more than one electron at once (negative U), and there the charge −1 lies 0.65 eV higher.", "Counting from the valence-band top, the study from r²SCAN's energies, in the same gap, has (+2/+1) at 0.31 eV; (+1/0) at 0.69 eV; (0/−2) at 2.07 eV.", "At a charge of −2, it has 6 Cd at 2.60 to 2.70 Å and 4 S at 3.11 Å. At a charge of 0, it has 1 S at 2.13 Å and 2 Cd at 2.52 to 2.59 Å, and one S atom has moved 1.1 Å away from it. At a charge of +1, with one unpaired electron and 78% of the atoms' spin on two S, it has 1 S at 2.04 Å, and one S atom has moved 1.1 Å away from it. At a charge of +2, it has 1 Be at 2.05 Å and 2 S at 2.07 to 2.11 Å, and one S atom has moved 0.8 Å away from it.", "The charge +1 is stable by only 0.07 eV, which is within this method's error, so it may not be stable at all. HSE06 often makes so wide a gap too narrow, by a few tenths of an eV or, in the widest, by over 2 eV, so levels may lie further from one edge or both than is given, and one just inside the true gap may be missed."], "on_the_method": {"known_error": "This sort of defect wasn't checked systematically, but donors' levels deeper than 0.1 eV were 0.3 eV from measured ones on average, and anion vacancies' 0.5 eV."}}, "run_times": {"this_property": ["Our DFT code, r²SCAN single point (8 atoms, 54 k-points): 6 s on 4 vCPUs (AMD EPYC).", "Our DFT code, HSE06 single point with band energies (8 atoms, 54 k-points, bands at 2 k-points): 23 s on 16 vCPUs (AMD EPYC).", "Our DFT code, r²SCAN single point with band energies (8 atoms, 5×5×5 k-mesh, bands at 4 k-points): 6 s on 4 vCPUs (AMD EPYC).", "Our DFT code, r²SCAN DFPT Γ-point phonons, permittivity and Born charges with their ground state (8 atoms, 5×5×5 k-mesh, further k-points of its own for the field's response): 24 s on 16 vCPUs (AMD EPYC).", "pydefect, finite-size charge corrections, 31 runs: 2 to 5 s each on 4 vCPUs, summing to 79 s.", "Its runs, timed or not, include those on the perfect crystal, and the semilocal search for the defect's structures."]}}